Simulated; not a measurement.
{"formula": "MnGaF5", "space_group": "C2/c", "property": "band gap", "method": {"name": "HSE06, without phonons or spin–orbit coupling", "program": "dft", "known_error": "We have no test on such salts of divalent manganese, and in our tests on ten ionic halides without moments, to which it gave 4 to 6 eV, HSE06 was 1.1 to 2.6 eV narrower than the measured band gap."}, "notes": ["Excitations within a partly filled d shell can absorb light far below this gap.", "Coordinates of k are in the reciprocal axes of the conventional cell.", "The remaining notes are on the crystal's structure and ground state.", "r²SCAN+U can choose the wrong magnetic order, or give one to a crystal that really has none."], "caution": "The crystal's structure or ground state is in some doubt; see the notes after the results.", "values": {"band_gap_eV": 4.92, "gap_type": "indirect, but nearly direct", "valence_top_at": "zone-boundary point k = (0, 0, 0.5)", "conduction_bottom_at": "Γ", "least_direct_gap_eV": 4.93, "least_direct_gap_at": "Γ", "sizes_of_the_largest_moments_within_atomic_spheres_μB": {"Mn": 4.21}}, "structure": {"cell": {"a": 8.593, "b": 6.228, "c": 7.411, "beta": 115.74}, "sites": [["Mn", "4e", 0, 0.4629, 0.25], ["Ga", "4a", 0, 0, 0], ["F", "4e", 0, 0.0862, 0.25], ["F", "8f", 0.0209, 0.2972, 0.9687], ["F", "8f", 0.2375, 0.0336, 0.6266]], "relaxed_in": "r²SCAN+U (U = 1.7 eV on Mn)", "starting_structure": "a calculated one from the Alexandria database"}, "ground_state": {"method": "r²SCAN+U", "program": "dft", "energy_above_hull_meV_per_atom": 10, "band_gap_eV": 3.76, "magnetic_order": "antiferromagnetic"}, "notes_on_the_results": {"notes": ["The remaining notes are on the crystal's structure and ground state.", "Only estimates put some other structures of this formula higher, so one may still be lower. They rest on stored DFT results in the DFT code's r²SCAN+U+rVV10, shifted by a fit to the scale of the DFT code's r²SCAN+U. Only the shift depends on structures that a learned potential relaxed."]}, "run_times": {"this_property": ["HSE06 single point (14 atoms, 32 k-points, spin-polarised): 70 s on 16 vCPUs (Intel Xeon)."]}}